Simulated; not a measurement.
{"material": "amorphous SiO₂/largely crystalline HfO₂ with an oxide layer of 75% Be and 25% Ge", "family": "dipole layers between amorphous silica and largely crystalline hafnia", "design": {"dopant": "Be", "codopant": "Ge", "share": 25}, "added_cations_1e14_per_cm2": {"Be": 5.44, "Ge": 1.81}, "method": "Learned potentials made this structure. NEP89 quenched the two films, and PET-MAD relaxed them, and then, with every mass set to 25 u, melted the middle of the stack at 5000 K, held it at 3200 K for 4.5 ps, cooled it to 1400 K in 9 ps and then to 100 K, and relaxed it. r²SCAN at 500 eV (PAW, Γ point, dipole correction) then relaxed it for up to 12 steps, towards 0.12 eV/Å. Atoms tagged 0 stayed where the potentials put them, and those tagged 2 moved as one body. The undoped stacks' and crystalline oxides' values were calculated beforehand in the DFT code, with the same PAW files. A threshold shift is the vacuum step of a blank, which is the same stack with a layer of HfO₂, less this stack's.", "check_against_measurements": "This method missed its check: for six elements, differences between mean shifts were 0.32 V off, where 0.25 was allowed and predicting no change gives 0.44. That supports a large change's direction, and not its size. The other quantities are unchecked. No measured shift was compared for Be. No measured shift was compared for Ge.", "limits": "There is no silicon channel, gate metal or fixed charge, and the layer was put at the interface by hand. The potentials have no explicit long-range electrostatics. PET-MAD's energies favour large dipoles more than r²SCAN's do, so it probably exaggerates differences between layers. The slab's free faces can set its gap. The melt's height is fixed by an assumed volume for each oxide, which the added thickness mostly repeats.", "note": "This is one small glass. Its step scatters from glass to glass by 0.6 to 1.2 V, depending on the layer, so only the mean of many is a prediction. A state's shares are as the DFT code divides it among the atoms, and another division would give other shares.", "zero_of_the_shifts": "The blank only adds HfO₂ to HfO₂, which should shift nothing, yet its vacuum step lies 0.26 ± 0.05 V from that of the stack with no layer, for an unknown cause. So the zero of these shifts is unsure by about that much, and those from the blank were mostly more negative than the measured ones.", "threshold_shift_of_all_cells_V": {"mean": 0.095, "standard_error": 0.079, "cells": 124, "mean_from_the_stack_with_no_layer": 0.355}, "r2SCAN": {"vacuum_step_hafnia_less_silica_eV": -1.277, "slab_gap_eV": 3.832, "highest_filled_state_shares": {"O": 0.94, "Si": 0.0, "Hf": 0.06, "Be": 0.0, "Ge": 0.0}, "lowest_empty_state_shares": {"O": 0.53, "Si": 0.0, "Hf": 0.21, "Be": 0.01, "Ge": 0.24}, "threshold_shift_V": -0.413, "largest_force_left_eV_per_angstrom": 0.113, "dopants": {"Be": {"effective_coordination_number": 3.34, "oxygen_bond_angstrom": 1.61, "share_of_its_oxygens_on_Si": 0.62, "share_of_its_oxygens_on_Hf": 0.46}, "Ge": {"effective_coordination_number": 4.01, "oxygen_bond_angstrom": 1.778, "share_of_its_oxygens_on_Si": 0.0, "share_of_its_oxygens_on_Hf": 1.0}}, "Si_O_Si_bridges": 41, "oxygens_on_one_Si": 14, "O_O_bonds": 0}, "structure_from_the_learned_potentials": {"cell_angstrom": [10.5, 10.5, 28.0], "elements": "O O O O O O O O O Si O O Si Si O Si Si Si O O O O O O O Si O O O O O Si O O O O O O O O O O Si Si Si O Si O O O Si O O O Si Si O O Si Si Si O Si O Si Si O O Si O Si Si O Hf O O O O O O O Hf Hf O O O Hf Hf O Hf O O O Hf Hf O Hf O O O Hf O O O O O O Hf O O O O Hf O O Hf O Hf Hf O O O O Hf O Hf O O O O O Hf O Hf Hf O Hf Hf O Hf O Hf O O O Be Be Be O Ge O O O Be O Be O Ge Be O O O", "tags": "100100010010101110101101110110001101111000110010000000101110111110110000222121121221112121122211111112121211212221111122122112111222221221222122111111111111111111", "positions_angstrom": [[2.661, 2.326, 10.387], [7.977, 2.748, 6.946], [0.426, 9.484, 7.529], [2.914, 7.254, 12.268], [2.584, 2.646, 5.819], [4.185, 0.449, 6.28], [9.515, 9.741, 5.342], [1.661, 5.711, 10.007], [2.039, 4.202, 7.845], [7.746, 1.691, 8.142], [9.647, 9.433, 9.866], [6.371, 1.012, 7.685], [3.409, 1.757, 9.068], [0.568, 9.525, 5.902], [3.938, 3.274, 13.049], [5.115, 4.373, 9.356], [0.906, 5.094, 11.306], [9.56, 9.828, 8.316], [6.642, 10.112, 10.219], [1.297, 8.131, 5.405], [8.31, 6.265, 10.2], [4.216, 0.516, 9.74], [8.597, 4.931, 5.705], [8.981, 8.06, 12.22], [7.447, 2.064, 9.72], [1.208, 2.259, 11.134], [0.085, 3.268, 6.317], [5.462, 2.231, 15.286], [5.222, 4.205, 10.987], [8.351, 9.051, 7.561], [9.152, 0.88, 8.146], [5.559, 10.349, 6.938], [3.213, 9.936, 11.954], [7.586, 6.019, 12.775], [2.138, 6.81, 7.581], [8.511, 0.627, 11.66], [10.162, 5.896, 11.854], [5.862, 1.421, 11.921], [0.402, 3.615, 10.892], [9.245, 4.48, 8.289], [2.243, 1.184, 7.971], [7.773, 6.522, 7.656], [8.674, 6.536, 11.77], [3.907, 8.501, 12.06], [9.147, 3.828, 6.781], [1.614, 5.299, 5.522], [5.181, 4.213, 12.606], [8.038, 7.598, 5.319], [1.598, 0.23, 5.569], [6.657, 4.666, 8.916], [1.607, 3.85, 6.327], [4.051, 5.562, 8.839], [10.165, 6.702, 6.685], [6.602, 9.758, 5.798], [7.096, 1.0, 10.939], [1.216, 6.734, 6.246], [0.355, 1.077, 10.531], [6.979, 3.905, 16.402], [5.177, 9.674, 9.719], [2.69, 1.112, 6.402], [6.834, 2.957, 14.935], [1.822, 4.97, 12.68], [10.073, 8.674, 13.271], [4.712, 8.428, 10.632], [9.89, 10.424, 11.132], [8.066, 5.465, 8.836], [4.476, 2.962, 8.718], [0.292, 9.768, 12.292], [8.619, 6.443, 6.283], [5.19, 9.317, 8.17], [2.451, 5.576, 8.593], [8.099, 9.102, 5.949], [5.508, 4.055, 20.863], [4.039, 7.555, 22.251], [2.743, 2.308, 22.626], [3.806, 0.503, 14.212], [5.185, 9.305, 22.676], [6.902, 5.911, 18.435], [1.438, 4.341, 17.036], [8.038, 4.056, 20.673], [4.21, 9.35, 18.876], [6.625, 5.805, 21.154], [1.374, 2.308, 21.151], [1.549, 2.459, 18.95], [1.638, 5.874, 19.048], [9.262, 9.544, 14.338], [1.376, 9.307, 21.148], [0.252, 9.369, 17.375], [10.436, 2.305, 22.677], [3.034, 0.492, 18.703], [4.097, 0.47, 16.845], [2.744, 9.31, 22.623], [2.742, 5.811, 22.625], [4.038, 0.555, 22.253], [8.018, 4.109, 18.372], [1.742, 9.151, 18.977], [3.021, 4.079, 18.541], [6.444, 9.218, 15.457], [1.86, 2.004, 15.503], [6.52, 3.885, 13.593], [5.608, 9.479, 17.305], [2.789, 7.557, 20.666], [9.793, 0.609, 16.728], [5.183, 5.804, 22.676], [4.119, 5.836, 18.721], [7.993, 5.808, 22.63], [6.719, 2.73, 18.895], [5.502, 2.252, 17.272], [0.258, 4.058, 20.864], [4.542, 7.65, 17.009], [0.26, 7.557, 20.863], [10.437, 9.307, 22.676], [9.289, 7.556, 22.256], [8.018, 1.881, 14.82], [9.476, 3.222, 17.57], [5.452, 5.81, 16.979], [0.657, 7.621, 13.921], [3.891, 1.204, 12.455], [4.037, 4.054, 22.254], [8.039, 0.557, 20.672], [8.878, 8.613, 16.76], [7.995, 2.308, 22.631], [8.04, 7.556, 20.672], [0.597, 2.248, 17.098], [4.061, 2.271, 18.744], [6.626, 2.307, 21.156], [1.898, 9.364, 15.623], [2.81, 6.728, 14.661], [6.198, 6.559, 15.181], [2.788, 0.557, 20.667], [5.51, 0.557, 20.864], [9.291, 0.555, 22.255], [0.26, 0.557, 20.86], [1.374, 5.808, 21.15], [3.111, 7.621, 18.567], [5.185, 2.306, 22.681], [6.626, 9.306, 21.153], [8.176, 0.005, 15.645], [5.512, 7.556, 20.863], [9.288, 4.056, 22.258], [7.994, 9.309, 22.629], [8.382, 7.791, 18.516], [2.786, 4.057, 20.669], [10.436, 5.807, 22.678], [4.97, 5.688, 13.171], [3.957, 6.813, 13.605], [2.415, 3.579, 13.082], [6.496, 5.82, 13.793], [1.798, 2.179, 12.649], [2.701, 0.451, 15.537], [1.573, 0.482, 17.423], [9.448, 5.913, 18.064], [6.77, 0.632, 17.171], [5.881, 8.062, 14.628], [6.771, 8.907, 18.827], [1.885, 6.628, 13.346], [4.39, 4.094, 16.991], [0.618, 5.802, 17.593], [1.801, 7.806, 15.184], [1.256, 7.338, 16.919], [9.774, 9.012, 19.051], [4.864, 8.214, 13.411]]}, "structure_after_r2SCAN": {"cell_angstrom": [10.5, 10.5, 28.0], "elements": "O O O O O O O O O Si O O Si Si O Si Si Si O O O O O O O Si O O O O O Si O O O O O O O O O O Si Si Si O Si O O O Si O O O Si Si O O Si Si Si O Si O Si Si O O Si O Si Si O Hf O O O O O O O Hf Hf O O O Hf Hf O Hf O O O Hf Hf O Hf O O O Hf O O O O O O Hf O O O O Hf O O Hf O Hf Hf O O O O Hf O Hf O O O O O Hf O Hf Hf O Hf Hf O Hf O Hf O O O Be Be Be O Ge O O O Be O Be O Ge Be O O O", "tags": "100100010010101110101101110110001101111000110010000000101110111110110000222121121221112121122211111112121211212221111122122112111222221221222122111111111111111111", "positions_angstrom": [[2.634, 2.359, 10.373], [7.977, 2.748, 6.946], [0.426, 9.484, 7.529], [2.766, 7.396, 12.245], [2.584, 2.646, 5.819], [4.185, 0.449, 6.28], [9.515, 9.741, 5.342], [1.672, 5.738, 10.008], [2.039, 4.202, 7.845], [7.746, 1.691, 8.142], [9.658, 9.46, 9.869], [6.371, 1.012, 7.685], [3.393, 1.788, 9.056], [0.568, 9.525, 5.902], [3.864, 3.398, 13.02], [5.111, 4.385, 9.332], [0.88, 5.172, 11.309], [9.56, 9.828, 8.316], [6.609, 10.124, 10.241], [1.297, 8.131, 5.405], [8.29, 6.296, 10.186], [4.221, 0.565, 9.713], [8.597, 4.931, 5.705], [8.929, 8.17, 12.183], [7.428, 2.081, 9.708], [1.163, 2.336, 11.109], [0.085, 3.268, 6.317], [5.368, 2.432, 15.204], [5.176, 4.242, 10.96], [8.351, 9.051, 7.561], [9.152, 0.88, 8.146], [5.559, 10.349, 6.938], [3.126, 10.085, 11.884], [7.554, 6.145, 12.756], [2.138, 6.81, 7.581], [8.491, 0.666, 11.642], [10.147, 6.017, 11.824], [5.849, 1.474, 11.913], [0.366, 3.699, 10.878], [9.245, 4.48, 8.289], [2.243, 1.184, 7.971], [7.773, 6.522, 7.656], [8.647, 6.637, 11.742], [3.769, 8.631, 12.012], [9.147, 3.828, 6.781], [1.614, 5.299, 5.522], [5.086, 4.35, 12.565], [8.038, 7.598, 5.319], [1.598, 0.23, 5.569], [6.657, 4.666, 8.916], [1.607, 3.85, 6.327], [4.051, 5.562, 8.839], [10.165, 6.702, 6.685], [6.602, 9.758, 5.798], [7.07, 1.027, 10.932], [1.216, 6.734, 6.246], [0.314, 1.157, 10.497], [6.876, 4.115, 16.313], [5.149, 9.706, 9.711], [2.69, 1.112, 6.402], [6.744, 3.154, 14.863], [1.75, 5.051, 12.71], [9.992, 8.801, 13.252], [4.605, 8.488, 10.611], [9.876, 10.489, 11.108], [8.066, 5.465, 8.836], [4.466, 2.98, 8.703], [0.272, 9.853, 12.28], [8.619, 6.443, 6.283], [5.19, 9.317, 8.17], [2.451, 5.576, 8.593], [8.099, 9.102, 5.949], [5.354, 4.306, 20.746], [3.885, 7.807, 22.133], [2.589, 2.56, 22.508], [3.731, 0.65, 14.144], [5.031, 9.556, 22.559], [6.751, 6.144, 18.351], [1.292, 4.574, 16.901], [7.884, 4.308, 20.556], [4.075, 9.6, 18.779], [6.471, 6.056, 21.037], [1.22, 2.559, 21.033], [1.406, 2.696, 18.817], [1.483, 6.106, 18.934], [9.168, 9.715, 14.27], [1.222, 9.558, 21.031], [0.115, 9.606, 17.256], [10.282, 2.556, 22.56], [2.882, 0.74, 18.591], [3.962, 0.704, 16.754], [2.59, 9.561, 22.506], [2.588, 6.062, 22.507], [3.884, 0.806, 22.136], [7.887, 4.347, 18.283], [1.608, 9.396, 18.85], [2.874, 4.31, 18.421], [6.318, 9.418, 15.363], [1.767, 2.227, 15.378], [6.429, 4.053, 13.518], [5.47, 9.714, 17.204], [2.634, 7.808, 20.549], [9.655, 0.841, 16.603], [5.029, 6.056, 22.558], [3.962, 6.073, 18.603], [7.839, 6.059, 22.512], [6.586, 2.959, 18.799], [5.38, 2.483, 17.191], [0.104, 4.309, 20.747], [4.414, 7.89, 16.908], [0.105, 7.809, 20.746], [10.283, 9.558, 22.559], [9.135, 7.808, 22.139], [7.934, 2.092, 14.727], [9.357, 3.452, 17.523], [5.31, 6.042, 16.897], [0.544, 7.741, 13.93], [3.858, 1.333, 12.383], [3.883, 4.306, 22.137], [7.885, 0.808, 20.554], [8.738, 8.848, 16.668], [7.841, 2.56, 22.513], [7.886, 7.807, 20.554], [0.451, 2.478, 16.958], [3.921, 2.515, 18.642], [6.472, 2.558, 21.038], [1.791, 9.567, 15.542], [2.72, 6.881, 14.643], [6.067, 6.754, 15.087], [2.634, 0.808, 20.55], [5.356, 0.808, 20.746], [9.137, 0.807, 22.137], [0.106, 0.808, 20.742], [1.22, 6.06, 21.033], [2.986, 7.876, 18.469], [5.031, 2.557, 22.563], [6.472, 9.558, 21.036], [8.045, 0.212, 15.538], [5.358, 7.807, 20.745], [9.134, 4.307, 22.14], [7.84, 9.56, 22.511], [8.256, 8.036, 18.422], [2.632, 4.308, 20.552], [10.282, 6.058, 22.561], [4.87, 5.851, 13.062], [3.848, 6.955, 13.559], [2.33, 3.651, 13.126], [6.394, 6.016, 13.705], [1.739, 2.266, 12.623], [2.588, 0.659, 15.435], [1.424, 0.727, 17.305], [9.308, 6.152, 17.96], [6.641, 0.85, 17.065], [5.747, 8.25, 14.561], [6.636, 9.146, 18.72], [1.772, 6.758, 13.35], [4.263, 4.323, 16.884], [0.474, 6.027, 17.479], [1.698, 7.975, 15.161], [1.114, 7.561, 16.811], [9.65, 9.254, 18.944], [4.731, 8.365, 13.357]]}, "run_times": ["melt and quench of 2 cells with the learned potential PET-MAD, 64 runs (162 atoms): 2,275 to 5,627 s each on 4 vCPUs (AMD EPYC, Intel Xeon).", "r²SCAN relaxation, 128 runs (162 atoms): 109 to 960 s each on 16 vCPUs (AMD EPYC, Intel Xeon).", "HSE06 single point, 4 runs (162 atoms): 334 to 816 s each on 16 vCPUs (AMD EPYC, Intel Xeon)."]}